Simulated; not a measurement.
{"formula": "FeNi5Pt6", "space_group": "Cmmm", "property": "Bader charges", "method": {"name": "r²SCAN, with Bader's analysis of the density", "program": "our DFT code", "known_error": "In our tests on over 100 crystals, our DFT code's and VASP's mean charges of an element differed by 0.01 e in the median, and by about 0.3 e at most, in perchlorates, where our DFT code's match a calculation with all the electrons."}, "notes": ["A Bader charge is not an oxidation state: in a salt it's usually smaller, and in an alloy it also counts how the atoms share the space.", "Our own script averages the atoms' charges, and gives any maximum of the density on a bond between two like atoms of a non-metal or metalloid to those atoms.", "Electrons between the atoms, as in an electride, count as an atom's unless the density has a maximum there.", "The values leave out spin–orbit coupling.", "The remaining notes are on the crystal's structure and ground state.", "r²SCAN can give a metal moments that are too large, or that the real one lacks, and can choose the wrong order."], "values": {"mean_charges_e": {"Fe": 0.94, "Ni": 0.4, "Pt": -0.49}, "mean_basin_volumes_Å3": {"Fe": 9.3, "Ni": 10.0, "Pt": 16.6}}, "structure": {"cell": {"a": 3.832, "b": 11.5, "c": 7.216}, "sites": [["Fe", "2a", 0, 0, 0], ["Ni", "2d", 0, 0, 0.5], ["Ni", "4i", 0, 0.3338, 0], ["Ni", "4j", 0, 0.3368, 0.5], ["Pt", "4l", 0, 0.5, 0.2477], ["Pt", "8n", 0, 0.1674, 0.2503]], "relaxed_in": "r²SCAN", "starting_structure": "a calculated one from the Open Quantum Materials Database"}, "ground_state": {"method": "r²SCAN", "program": "our DFT code", "energy_above_hull_meV_per_atom": 0, "magnetic_order": "ferromagnetic"}, "run_times": {"this_property": ["Our DFT code, r²SCAN single point with Bader charges (12 atoms, 540 k-points, spin-polarised): 71 s on 16 vCPUs (AMD EPYC)."]}}